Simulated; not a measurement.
{"formula": "Cs3TbF6", "space_group": "Fm-3m", "property": "phonon spectrum", "method": {"name": "harmonic phonons by finite displacements in r²SCAN", "program": "Our DFT code for the forces and phonopy 4.13 for the interpolation, with our own scripts for the force constants and sums", "known_error": "In our tests of r²SCAN, 11 of 136 crystals with a measured structure had an imaginary mode, and in 7 crystals whose lowest mode was at 20i to 73i cm⁻¹, VASP's lay within 9 cm⁻¹ of it."}, "notes": ["The force constants are from frozen waves at 8 distinct wavevectors, on a superlattice that is at least 28 Å across.", "The LO–TO splitting is from Born charges and ε∞ found by perturbation theory in our DFT code with r²SCAN.", "The zone's boundary is listed only where a wave doubles the cell.", "The dispersion's lines are in the reciprocal axes of the conventional cell, and run from Γ up to the wave that doubles the primitive cell. At ζ = 0 the longitudinal modes have their shift for that direction.", "A negative frequency is an imaginary one.", "Our tests of these vibrations against measurement had no crystal with a partly filled 4f shell in the core.", "The remaining notes are on the crystal's structure and ground state.", "A real form can lie above another if it is made at high pressure or temperature. DFT can also misrank two forms, as r²SCAN puts rutile above anatase, and hcp Co above bcc.", "Tb is calculated as trivalent, with its 4f electrons held in the core, so their moment and levels are left out. Its PAW file is pslibrary's, regenerated with an added f projector that was set by agreement with VASP.", "Tb's filled 4f level can really lie above the anions' bands, and narrow the gap greatly.", "The gap in r²SCAN is usually too narrow, unless a real 4f level lies inside it."], "caution": "Some of these results are doubtful; see the notes after them.", "structure": {"cell": {"a": 9.96}, "sites": [["Cs", "4a", 0, 0, 0], ["Cs", "8c", 0.25, 0.25, 0.25], ["Tb", "4b", 0.5, 0.5, 0.5], ["F", "24e", 0.2812, 0, 0]], "relaxed_in": "r²SCAN", "starting_structure": "a calculated one from the Materials Project"}, "values": {"has_imaginary_modes": true, "most_imaginary_frequency_cm-1": -88, "most_imaginary_at": "Γ", "highest_frequency_cm-1": 500, "optical_frequencies_at_gamma_cm-1": [-88, -88, -88, -36, -36, -36, -18, -18, -18, -12, -12, -12, 83, 83, 83, 147, 147, 147, 161, 161, 161, 388, 388, 388, 410, 410, 500], "frequencies_at_zone_boundary_cm-1": {"X": [-86, -72, -72, -48, -48, -13, -13, 14, 18, 18, 38, 38, 53, 56, 56, 84, 84, 94, 142, 142, 153, 153, 182, 187, 388, 388, 393, 409, 441, 495], "L": [-84, -81, -81, -37, -37, -30, 9, 9, 19, 19, 20, 33, 65, 65, 77, 86, 86, 90, 144, 144, 150, 150, 175, 175, 393, 393, 405, 405, 450, 493]}, "dispersion_cm-1": {"(ζ, 0, 0)": {"ζ = 0": [-88, -88, -88, -36, -36, -18, -18, -18, -12, -12, -12, 0, 0, 0, 55, 83, 83, 113, 147, 147, 161, 161, 161, 166, 388, 388, 410, 410, 445, 500], "ζ = 1/2": [-87, -82, -82, -41, -41, -23, -23, 7, 9, 9, 24, 43, 44, 44, 76, 83, 83, 89, 146, 146, 157, 157, 171, 175, 388, 388, 403, 409, 444, 497], "ζ = 1": [-86, -72, -72, -48, -48, -13, -13, 14, 18, 18, 38, 38, 53, 56, 56, 84, 84, 94, 142, 142, 153, 153, 182, 187, 388, 388, 393, 409, 441, 495]}, "(ζ, ζ, 0)": {"ζ = 0": [-88, -88, -88, -36, -36, -18, -18, -18, -12, -12, -12, 0, 0, 0, 55, 83, 83, 113, 147, 147, 161, 161, 161, 166, 388, 388, 410, 410, 445, 500], "ζ = 1/2": [-83, -82, -80, -38, -30, -29, -24, -14, 13, 15, 33, 46, 50, 62, 72, 85, 86, 90, 143, 146, 150, 151, 177, 177, 389, 393, 405, 405, 446, 494], "ζ = 1": [-86, -72, -72, -48, -48, -13, -13, 14, 18, 18, 38, 38, 53, 56, 56, 84, 84, 94, 142, 142, 153, 153, 182, 187, 388, 388, 393, 409, 441, 495]}, "(ζ, ζ, ζ)": {"ζ = 0": [-88, -88, -88, -36, -36, -18, -18, -18, -12, -12, -12, 0, 0, 0, 55, 83, 83, 113, 147, 147, 161, 161, 161, 166, 388, 388, 410, 410, 445, 500], "ζ = 1/4": [-86, -85, -85, -36, -36, -24, -22, -22, -11, 19, 19, 35, 45, 45, 58, 85, 85, 106, 144, 144, 157, 157, 168, 170, 390, 390, 408, 408, 447, 497], "ζ = 1/2": [-84, -81, -81, -37, -37, -30, 9, 9, 19, 19, 20, 33, 65, 65, 77, 86, 86, 90, 144, 144, 150, 150, 175, 175, 393, 393, 405, 405, 450, 493]}}, "density_of_states": {"bin_width_cm-1": 25, "percent_of_modes": [8, 8, 8, 10, 0, 9, 6, 5, 0, 0, 0, 0, 0, 0, 0, 8, 5, 3, 0, 3], "percent_imaginary": 25.5}, "mean_frequency_cm-1": null, "zero_point_energy_meV_per_atom": null, "vibrational_entropy_J_per_K_mol_atoms": null, "isochoric_heat_capacity_J_per_K_mol_atoms": null}, "ground_state": {"method": "r²SCAN", "program": "our DFT code", "energy_above_hull_meV_per_atom": 38, "magnetic_order_without_4f_moments": "none"}, "notes_on_the_results": {"notes": ["There are imaginary modes at 8 of the 8 wavevectors that were calculated. The lowest calculated mode is 88i cm⁻¹ at Γ. It has 100% of its kinetic energy on F. F moves furthest. So the crystal would distort at 0 K, unless zero-point motion prevents it. Heat can make such a structure stable, which harmonic phonons can't show.", "The optical frequencies at Γ are without the shift of the longitudinal modes, which takes none above the highest.", "The sums over the modes don't count as values, since they need every mode to be real. With every imaginary mode, which is 25.5% of all, taken as a real one of the same size, the sums over the zone give a mean frequency of 147 cm⁻¹, a zero-point energy of 27.3 meV per atom, and at 298 K an entropy of 47.7 and a heat capacity of 23.2 J/(K·mol of atoms). The lowest gap in the spectrum runs from 113 to 142 cm⁻¹.", "The remaining notes are on the crystal's structure and ground state.", "The crystal lies 38 meV per atom above another structure of this formula, one from OQMD in space group P2_1/c."]}, "run_times": {"this_property": ["Our DFT code, r²SCAN single point, 5 runs (10 atoms, 4×4×4 k-mesh): 10 to 21 s each on 4 vCPUs (AMD EPYC), summing to 92 s.", "Our DFT code, r²SCAN single point, 33 runs: from 11 s (20 atoms, 32 k-points) to 40 s (40 atoms, 16 k-points) on 16 vCPUs (AMD EPYC), summing to 12 min.", "Our DFT code, r²SCAN DFPT permittivity and Born charges with their ground state (10 atoms, 4×4×4 k-mesh): 39 s on 4 vCPUs (AMD EPYC).", "phonopy, phonon spectrum and thermal properties from given force constants (10 atoms): 2 s on 4 vCPUs (AMD EPYC).", "phonopy, phonon density of states from given force constants (10 atoms): 3 s on 4 vCPUs (AMD EPYC).", "phonopy, phonon dispersion from given force constants (10 atoms): 3 s on 4 vCPUs (AMD EPYC).", "Together these used 3.3 vCPU-hours."]}}